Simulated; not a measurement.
{"material": "amorphous SiO₂/largely crystalline HfO₂ with an oxide layer of 50% Mg and 50% W", "family": "dipole layers between amorphous silica and largely crystalline hafnia", "design": {"dopant": "Mg", "codopant": "W", "share": 50}, "added_cations_1e14_per_cm2": {"Mg": 3.63, "W": 3.63}, "method": "Learned potentials made this structure. NEP89 quenched the two films, and PET-MAD relaxed them, and then, with every mass set to 25 u, melted the middle of the stack at 5000 K, held it at 3200 K for 4.5 ps, cooled it to 1400 K in 9 ps and then to 100 K, and relaxed it. r²SCAN at 500 eV (PAW, Γ point, dipole correction) then relaxed it for up to 12 steps, towards 0.12 eV/Å. Atoms tagged 0 stayed where the potentials put them, and those tagged 2 moved as one body. The undoped stacks' and crystalline oxides' values were calculated beforehand in the DFT code, with the same PAW files. A threshold shift is the vacuum step of a blank, which is the same stack with a layer of HfO₂, less this stack's.", "check_against_measurements": "This method missed its check: for six elements, differences between mean shifts were 0.32 V off, where 0.25 was allowed and predicting no change gives 0.44. That supports a large change's direction, and not its size. The other quantities are unchecked. No measured shift was compared for W.", "limits": "There is no silicon channel, gate metal or fixed charge, and the layer was put at the interface by hand. The potentials have no explicit long-range electrostatics. PET-MAD's energies favour large dipoles more than r²SCAN's do, so it probably exaggerates differences between layers. The slab's free faces can set its gap. The melt's height is fixed by an assumed volume for each oxide, which the added thickness mostly repeats.", "note": "This is one small glass. Its step scatters from glass to glass by 0.6 to 1.2 V, depending on the layer, so only the mean of many is a prediction. A state's shares are as the DFT code divides it among the atoms, and another division would give other shares.", "zero_of_the_shifts": "The blank only adds HfO₂ to HfO₂, which should shift nothing, yet its vacuum step lies 0.26 ± 0.05 V from that of the stack with no layer, for an unknown cause. So the zero of these shifts is unsure by about that much, and those from the blank were mostly more negative than the measured ones. This layer's mean shift is negative from the blank and positive from the stack with no layer, so the calculation doesn't show which way it moves a threshold.", "threshold_shift_of_all_cells_V": {"mean": -0.218, "standard_error": 0.084, "cells": 128, "mean_from_the_stack_with_no_layer": 0.047}, "r2SCAN": {"vacuum_step_hafnia_less_silica_eV": -1.982, "slab_gap_eV": 2.865, "highest_filled_state_shares": {"O": 0.95, "Si": 0.03, "Hf": 0.0, "Mg": 0.01, "W": 0.0}, "lowest_empty_state_shares": {"O": 0.42, "Si": 0.01, "Hf": 0.02, "Mg": 0.0, "W": 0.55}, "threshold_shift_V": 0.356, "largest_force_left_eV_per_angstrom": 0.093, "dopants": {"Mg": {"effective_coordination_number": 3.39, "oxygen_bond_angstrom": 1.929, "share_of_its_oxygens_on_Si": 0.36, "share_of_its_oxygens_on_Hf": 0.29}, "W": {"effective_coordination_number": 4.13, "oxygen_bond_angstrom": 1.798, "share_of_its_oxygens_on_Si": 0.19, "share_of_its_oxygens_on_Hf": 0.25}}, "Si_O_Si_bridges": 43, "oxygens_on_one_Si": 10, "O_O_bonds": 0}, "structure_from_the_learned_potentials": {"cell_angstrom": [10.5, 10.5, 30.0], "elements": "O Si O O O O O O O O O O O Si Si Si O O Si Si O O O O Si Si O Si Si O Si O Si O O O O Si O Si Si O O O Si O O O O O Si O O O O O O O Si O Si O Si O O Si Si Si Si O O O O Hf O O O Hf O O O Hf O O Hf O O Hf Hf O O Hf O O O O Hf O O O O Hf Hf O Hf O Hf Hf O Hf O O O Hf O O Hf O O Hf O O O Hf Hf O Hf O O O O Hf Hf O O Hf O O O O O Hf O O O O O Mg W O O W O Mg O O O O Mg W W O Mg O O O O O", "tags": "100110001110111100110010000011100110110001111101011010011110000111001100121121222111221122211111122121222221211212221121221121112212211221112221111111111111111111111111", "positions_angstrom": [[8.925, 9.097, 12.972], [8.002, 7.991, 6.296], [7.133, 3.147, 7.667], [7.919, 6.546, 9.647], [1.09, 5.975, 10.801], [8.863, 3.274, 5.759], [6.727, 7.056, 5.909], [1.797, 2.548, 8.746], [0.041, 7.212, 12.671], [6.447, 8.993, 12.247], [2.771, 7.976, 9.955], [3.029, 1.208, 6.832], [0.728, 9.687, 12.1], [7.552, 9.865, 12.987], [9.786, 3.209, 11.971], [4.838, 9.123, 12.334], [7.755, 9.486, 5.634], [6.931, 1.698, 5.41], [4.768, 6.053, 11.885], [0.889, 0.785, 11.769], [6.109, 5.636, 8.042], [7.339, 0.576, 7.77], [10.418, 3.38, 10.482], [2.779, 5.827, 8.648], [5.842, 5.8, 6.455], [6.678, 1.872, 8.537], [9.803, 2.257, 8.215], [6.895, 0.259, 6.212], [4.156, 8.771, 9.635], [0.256, 4.602, 20.763], [0.78, 5.8, 12.4], [10.271, 7.116, 8.427], [10.006, 3.238, 6.896], [0.416, 0.831, 10.189], [5.552, 2.474, 12.191], [5.298, 10.439, 6.214], [6.022, 5.724, 10.936], [7.006, 2.179, 11.689], [10.113, 4.796, 7.342], [2.876, 5.554, 7.048], [8.895, 7.682, 9.085], [7.087, 1.914, 10.072], [8.178, 3.275, 11.973], [4.38, 9.728, 10.916], [10.056, 8.583, 11.943], [0.654, 1.989, 17.506], [8.03, 8.326, 7.88], [3.524, 5.597, 11.015], [1.516, 6.285, 6.463], [4.3, 10.126, 13.472], [2.249, 1.661, 17.22], [4.183, 9.732, 8.379], [7.586, 0.851, 12.475], [0.881, 2.665, 6.247], [4.234, 6.1, 6.324], [9.432, 8.483, 10.424], [4.432, 7.549, 12.468], [10.309, 1.779, 12.559], [2.475, 6.381, 10.092], [3.01, 3.944, 6.854], [10.464, 6.344, 7.003], [6.355, 4.455, 5.64], [4.367, 0.51, 7.417], [10.333, 4.533, 12.759], [2.329, 1.314, 12.036], [6.327, 6.384, 9.476], [2.219, 2.569, 7.166], [7.271, 3.165, 6.054], [0.364, 2.242, 9.429], [5.382, 7.712, 9.455], [9.401, 7.14, 5.997], [5.075, 1.674, 8.32], [9.21, 9.546, 18.88], [9.153, 9.987, 24.162], [3.903, 1.818, 20.922], [5.745, 9.501, 18.892], [5.653, 8.524, 22.769], [9.059, 5.698, 20.506], [2.153, 0.747, 22.582], [2.154, 3.272, 22.77], [7.404, 0.781, 24.538], [7.532, 8.37, 19.241], [4.86, 9.517, 16.339], [2.246, 9.148, 19.032], [7.402, 7.405, 23.058], [3.902, 6.031, 24.53], [0.426, 4.66, 17.611], [3.954, 2.997, 19.154], [2.154, 9.989, 24.163], [3.904, 8.839, 24.59], [9.151, 0.741, 22.579], [5.719, 0.455, 20.481], [7.411, 1.861, 20.967], [7.258, 4.578, 20.816], [8.935, 4.257, 19.051], [5.56, 6.932, 18.771], [7.3, 3.114, 19.392], [3.904, 0.781, 24.534], [2.154, 8.522, 22.771], [2.319, 5.98, 15.779], [5.654, 5.998, 22.577], [2.074, 5.501, 20.49], [3.903, 2.156, 23.063], [9.153, 3.267, 22.774], [5.653, 4.74, 24.159], [7.4, 3.591, 24.589], [3.902, 7.408, 23.06], [0.164, 3.188, 19.186], [7.402, 8.839, 24.585], [4.059, 8.382, 19.301], [5.722, 1.787, 18.992], [0.404, 3.588, 24.589], [0.434, 9.82, 20.667], [5.654, 9.99, 24.162], [9.155, 8.518, 22.771], [0.4, 6.029, 24.539], [9.214, 0.452, 20.44], [4.021, 9.772, 20.758], [9.157, 5.991, 22.578], [2.234, 0.307, 20.496], [2.148, 5.996, 22.58], [3.904, 3.59, 24.588], [3.95, 4.579, 20.658], [0.365, 8.293, 19.231], [0.403, 7.402, 23.064], [3.872, 7.113, 20.837], [5.584, 5.703, 20.472], [9.127, 7.023, 19.016], [0.404, 8.838, 24.59], [7.403, 6.032, 24.53], [4.638, 5.203, 15.822], [2.153, 4.74, 24.162], [7.402, 2.154, 23.064], [0.458, 7.107, 20.898], [5.642, 4.292, 18.792], [0.404, 2.153, 23.063], [5.653, 3.273, 22.768], [7.318, 7.138, 20.878], [0.465, 7.911, 17.136], [0.425, 1.826, 20.768], [5.656, 0.747, 22.581], [9.153, 4.739, 24.162], [0.401, 0.779, 24.534], [7.711, 5.033, 14.122], [8.94, 1.8, 18.888], [2.296, 0.591, 16.066], [2.116, 5.568, 13.335], [5.776, 5.585, 17.305], [8.645, 4.708, 15.504], [9.012, 2.955, 15.634], [7.56, 5.068, 16.859], [3.505, 4.87, 14.483], [10.083, 5.92, 15.552], [3.428, 10.02, 15.142], [7.106, 9.757, 14.597], [7.475, 9.839, 20.693], [2.086, 3.769, 19.383], [1.912, 6.521, 18.679], [3.963, 1.691, 12.775], [6.639, 9.686, 16.326], [0.952, 6.185, 16.886], [3.306, 2.9, 17.187], [9.308, 1.521, 16.931], [3.342, 3.156, 14.326], [7.464, 0.631, 16.907], [2.726, 1.179, 18.764], [4.811, 5.15, 13.228], [7.366, 8.247, 17.051]]}, "structure_after_r2SCAN": {"cell_angstrom": [10.5, 10.5, 30.0], "elements": "O Si O O O O O O O O O O O Si Si Si O O Si Si O O O O Si Si O Si Si O Si O Si O O O O Si O Si Si O O O Si O O O O O Si O O O O O O O Si O Si O Si O O Si Si Si Si O O O O Hf O O O Hf O O O Hf O O Hf O O Hf Hf O O Hf O O O O Hf O O O O Hf Hf O Hf O Hf Hf O Hf O O O Hf O O Hf O O Hf O O O Hf Hf O Hf O O O O Hf Hf O O Hf O O O O O Hf O O O O O Mg W O O W O Mg O O O O Mg W W O Mg O O O O O", "tags": "100110001110111100110010000011100110110001111101011010011110000111001100121121222111221122211111122121222221211212221121221121112212211221112221111111111111111111111111", "positions_angstrom": [[8.894, 9.132, 12.96], [8.002, 7.991, 6.296], [7.133, 3.147, 7.667], [7.924, 6.535, 9.648], [1.106, 6.016, 10.835], [8.863, 3.274, 5.759], [6.727, 7.056, 5.909], [1.797, 2.548, 8.746], [-0.015, 7.219, 12.691], [6.376, 8.967, 12.48], [2.83, 7.965, 9.979], [3.029, 1.208, 6.832], [0.701, 9.683, 12.1], [7.523, 9.893, 13.075], [9.788, 3.218, 11.965], [4.775, 9.137, 12.387], [7.755, 9.486, 5.634], [6.931, 1.698, 5.41], [4.729, 6.06, 11.93], [0.85, 0.773, 11.753], [6.109, 5.636, 8.042], [7.339, 0.576, 7.77], [10.425, 3.375, 10.479], [2.779, 5.827, 8.648], [5.842, 5.8, 6.455], [6.678, 1.872, 8.537], [9.803, 2.257, 8.215], [6.895, 0.259, 6.212], [4.202, 8.778, 9.643], [-0.166, 4.394, 21.008], [0.762, 5.826, 12.427], [10.271, 7.116, 8.427], [10.006, 3.238, 6.896], [0.391, 0.824, 10.176], [5.545, 2.566, 12.146], [5.298, 10.439, 6.214], [5.994, 5.769, 10.972], [6.998, 2.203, 11.679], [10.113, 4.796, 7.342], [2.876, 5.554, 7.048], [8.895, 7.682, 9.085], [7.098, 1.909, 10.07], [8.181, 3.278, 11.979], [4.461, 9.736, 10.922], [10.02, 8.588, 11.944], [0.28, 1.907, 17.731], [8.03, 8.326, 7.88], [3.513, 5.553, 11.041], [1.516, 6.285, 6.463], [4.188, 10.191, 13.46], [1.858, 1.498, 17.456], [4.183, 9.732, 8.379], [7.492, 0.854, 12.491], [0.881, 2.665, 6.247], [4.234, 6.1, 6.324], [9.408, 8.492, 10.425], [4.344, 7.566, 12.463], [10.28, 1.772, 12.548], [2.496, 6.374, 10.104], [3.01, 3.944, 6.854], [10.464, 6.344, 7.003], [6.355, 4.455, 5.64], [4.367, 0.51, 7.417], [10.35, 4.53, 12.749], [2.289, 1.311, 12.02], [6.33, 6.382, 9.486], [2.219, 2.569, 7.166], [7.271, 3.165, 6.054], [0.363, 2.239, 9.422], [5.429, 7.736, 9.437], [9.401, 7.14, 5.997], [5.075, 1.674, 8.32], [8.702, 9.366, 19.116], [8.708, 9.684, 24.419], [3.444, 1.518, 21.173], [5.13, 9.213, 19.201], [5.208, 8.22, 23.026], [8.631, 5.47, 20.722], [1.708, 0.443, 22.839], [1.709, 2.968, 23.028], [6.959, 0.477, 24.795], [6.967, 8.145, 19.447], [4.698, 9.832, 16.246], [1.714, 8.92, 19.336], [6.957, 7.102, 23.316], [3.456, 5.728, 24.787], [0.175, 4.659, 18.121], [3.566, 2.746, 19.41], [1.709, 9.685, 24.42], [3.459, 8.536, 24.847], [8.706, 0.437, 22.836], [5.173, 0.136, 20.74], [6.997, 1.578, 21.229], [6.863, 4.293, 21.084], [8.495, 4.05, 19.244], [5.193, 6.697, 19.045], [6.892, 2.836, 19.663], [3.458, 0.478, 24.791], [1.708, 8.218, 23.028], [2.177, 5.64, 15.978], [5.209, 5.694, 22.834], [1.73, 5.247, 20.73], [3.458, 1.853, 23.32], [8.708, 2.963, 23.031], [5.208, 4.437, 24.416], [6.955, 3.287, 24.846], [3.457, 7.104, 23.317], [-0.247, 2.975, 19.498], [6.957, 8.536, 24.842], [3.488, 8.025, 19.582], [5.291, 1.519, 19.297], [-0.04, 3.284, 24.846], [-0.081, 9.593, 20.967], [5.209, 9.686, 24.419], [8.71, 8.215, 23.028], [-0.044, 5.726, 24.796], [8.711, 0.222, 20.7], [3.472, 9.46, 21.061], [8.712, 5.687, 22.835], [1.763, 0.053, 20.734], [1.702, 5.692, 22.837], [3.459, 3.287, 24.845], [3.593, 4.286, 20.914], [-0.203, 8.143, 19.507], [-0.042, 7.098, 23.321], [3.454, 6.797, 21.153], [5.21, 5.439, 20.723], [8.628, 6.856, 19.279], [-0.041, 8.534, 24.847], [6.958, 5.728, 24.787], [4.529, 5.009, 15.902], [1.708, 4.436, 24.419], [6.957, 1.85, 23.321], [0.07, 6.852, 21.064], [5.294, 4.046, 18.997], [-0.041, 1.85, 23.32], [5.208, 2.97, 23.025], [6.866, 6.872, 21.134], [0.292, 7.622, 17.509], [-0.033, 1.589, 21.045], [5.211, 0.444, 22.838], [8.708, 4.435, 24.419], [-0.044, 0.475, 24.791], [7.694, 5.075, 14.247], [8.561, 1.591, 19.155], [1.923, 0.484, 16.248], [2.065, 5.629, 13.425], [5.429, 5.388, 17.547], [8.401, 4.794, 15.769], [8.592, 3.031, 16.023], [7.257, 5.396, 16.983], [3.414, 4.8, 14.533], [10.025, 5.714, 15.842], [3.213, 10.355, 15.093], [7.229, 9.866, 14.723], [6.97, 9.569, 20.915], [1.692, 3.475, 19.741], [2.102, 6.263, 18.87], [3.962, 1.721, 12.629], [6.451, 9.777, 16.354], [0.896, 5.962, 17.199], [2.927, 2.734, 17.462], [8.947, 1.516, 17.158], [3.272, 3.089, 14.279], [7.121, 0.701, 17.124], [2.293, 0.942, 18.985], [4.737, 5.205, 13.315], [6.918, 8.326, 17.256]]}, "run_times": ["melt and quench of 2 cells with the learned potential PET-MAD, 64 runs (168 atoms): 2,163 to 6,279 s each on 4 vCPUs (AMD EPYC, Intel Xeon).", "r²SCAN relaxation, 128 runs (168 atoms): 108 to 1,215 s each on 16 vCPUs (AMD EPYC, Intel Xeon).", "HSE06 single point, 4 runs (168 atoms): 489 to 774 s each on 16 vCPUs (AMD EPYC)."]}